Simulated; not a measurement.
{"formula": "NaGd2RuO6", "space_group": "P2_1/c", "property": "electric field gradients and quadrupole couplings", "method": {"name": "r²SCAN", "program": "dft", "known_error": "In our tests on 74 crystals, none a known magnet or with a U, 83 quadrupole couplings lay typically 10% from the measured ones, but small ones can be far off, and in four salts with nearly degenerate d orbitals Fe's Mössbauer splittings were mostly 1.6 to 3 times too large."}, "notes": ["The gradients are for atoms at rest. Vzz is the tensor's principal value of largest size. A coupling is the size of eQVzz/h, for the isotope's tabulated quadrupole moment Q (Stone, IAEA, INDC(NDS)-0833, 2021). A site's number counts its element's sites in the structure's order.", "Spin–orbit coupling is left out, which can move the gradients at and beside Gd. In our tests it moved some heavy elements' by next to nothing, and Bi's in Bi₂Se₃ by over half.", "The gradient at Gd is less sure than the known error says: in our tests on three metals, Gd's was 0.4 to 1.6 times the measured one.", "The gradients are those of the magnetic state, whose order, uneven filling of the orbitals or slight distortion can give a site a gradient or an asymmetry that the structure's symmetry forbids. Where it makes a site's atoms differ, the largest is given. An NQR line leaves out the hyperfine field of that order, which would split it.", "The remaining notes are on the crystal's structure and ground state.", "r²SCAN can choose the wrong magnetic order, or give one to a crystal that really has none."], "caution": "The crystal's structure or ground state is in some doubt; see the notes after the results.", "structure": {"cell": {"a": 5.414, "b": 5.839, "c": 9.432, "beta": 123.83}, "sites": [["Na", "2a", 0, 0, 0], ["Gd", "4e", 0.2213, 0.0742, 0.745], ["Ru", "2d", 0.5, 0, 0.5], ["O", "4e", 0.1501, 0.1717, 0.4459], ["O", "4e", 0.2624, 0.7171, 0.4235], ["O", "4e", 0.402, 0.0588, 0.2703]], "relaxed_in": "r²SCAN", "starting_structure": "a guess, made by putting other elements into another crystal's structure, and relaxing or resizing it with learned potentials"}, "values": {"sites": {"Na": {"Vzz_1e21_V_per_m2": 0.51, "asymmetry": 0.7, "Vzz_axis": "at 66° to its shortest bond (to O)", "isotope": "23Na", "quadrupole_coupling_size_MHz": 1.28, "highest_NQR_line_MHz": 0.69}, "Gd": {"Vzz_1e21_V_per_m2": -18.1, "asymmetry": 0.77, "isotope": "155Gd", "quadrupole_coupling_size_MHz": 556, "highest_NQR_line_MHz": 304}, "Ru": {"Vzz_1e21_V_per_m2": 2.15, "asymmetry": 0.57, "isotope": "101Ru", "quadrupole_coupling_size_MHz": 23.9, "highest_NQR_line_MHz": 6.78}, "O1": {"Vzz_1e21_V_per_m2": 4.73, "asymmetry": 0.66, "isotope": "17O", "quadrupole_coupling_size_MHz": 2.93, "highest_NQR_line_MHz": 0.819}, "O2": {"Vzz_1e21_V_per_m2": 6.08, "asymmetry": 0.59, "isotope": "17O", "quadrupole_coupling_size_MHz": 3.76, "highest_NQR_line_MHz": 1.07}, "O3": {"Vzz_1e21_V_per_m2": 5.77, "asymmetry": 0.25, "isotope": "17O", "quadrupole_coupling_size_MHz": 3.57, "highest_NQR_line_MHz": 1.06}}}, "ground_state": {"method": "r²SCAN", "program": "dft", "energy_above_hull_meV_per_atom": 0, "magnetic_order": "antiferromagnetic"}, "notes_on_the_results": {"notes": ["The remaining notes are on the crystal's structure and ground state.", "Without a U, the gap in r²SCAN of a compound with moments on an open d shell can be several times too narrow.", "The ground state leaves out spin–orbit coupling, which is strong on Ru, and can change or remove the moments, and with them the order and any gap."]}, "run_times": {"this_property": ["r²SCAN single point with electric field gradients (40 atoms, 80 k-points, spin-polarised): 79 s on 16 vCPUs (Intel Xeon)."]}}